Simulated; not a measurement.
{"formula": "GaAs", "space_group": "P6_3mc", "property": "point defect", "of": {"defect": "Se on As's site"}, "method": {"name": "r²SCAN supercell at one k-point, searched from several starting structures in PBEsol, corrected for its size, and set against HSE06's band edges", "program": "VASP 6.6.1, with our DFT code for the band edges and the permittivity, and pydefect 0.10.1 for the correction", "known_error": "Twenty donors' levels were 0.15 eV from measured ones on average, but the seven deeper than 0.1 eV were 0.4 off and the worst 1.4; formation energies were 0.5 eV off for Schottky and Frenkel pairs, nearly all in halides, and a like calculation of neutral oxygen vacancies was 0.8 eV off."}, "notes": ["Charges from +1 to −1 were calculated, in a supercell of 48 atoms whose images lie 10.4 Å apart. There, at one mean-value k-point, away from Γ, VASP relaxed twelve defect structures with PBEsol, and then, with r²SCAN, the best at each charge that the defect held. A relaxation stops, often at its first step in the second functional, once it is predicted to gain under 4 meV more in the first or 8 meV in the second, and that gain is counted. One that runs out of steps may have up to 50 meV left. The size correction (after Kumagai and Oba) uses a static permittivity of 12.7 to 13.4 by axis.", "Only the nearest neighbours are listed, so longer bonds may be left out."], "values": {"host_band_gap_eV": 1.34, "stable_charges": [1, 0], "transition_levels": [{"charges": "+1/0", "above_valence_band_eV": 1.34, "below_conduction_band_eV": 0.01, "kind": "shallow donor"}], "formation_energy_with_fermi_level_at_valence_band_top_eV": {"+1": -0.16, "0": 1.18, "-1": 2.99}, "formation_energy_with_fermi_level_in_mid_gap_eV": 0.51, "growth_for_these_energies": {"favours_the_defect": "most", "chemical_potentials_from_elements_at_0_K_eV": {"Se": -1.39, "As": -0.89}, "in_equilibrium_with": ["solid GaSe from the Materials Project"]}}, "measured": ["Measured on GaAs (F-43m): defect level below the conduction band 5.79 meV (for Se, donor, As site).", "Measured on GaAs (F-43m): defect level below the conduction band 0.006 eV (for Se, donor).", "Measured on GaAs (F-43m): defect level below the conduction band 0.00579 eV (for Se, donor on As site).", "Measured on GaAs (phase not stated): defect level below the conduction band 0.0059 eV (for Se, 4 K, donor, optical).", "Measured on GaAs (F-43m): defect level below the conduction band 0.006 eV (for Se, simple donor)."], "structure": {"cell": {"a": 3.994, "c": 6.587}, "sites": [["Ga", "2b", "1/3", "2/3", 0], ["As", "2b", "1/3", "2/3", 0.3739]], "relaxed_in": "r²SCAN", "starting_structure": "a calculated one from the Open Quantum Materials Database"}, "ground_state": {"method": "r²SCAN", "program": "our DFT code", "energy_above_hull_meV_per_atom": 11, "magnetic_order": "none"}, "notes_on_the_results": {"notes": ["Aligned by the mean electrostatic potential, HSE06's valence-band top lies 0.15 eV below r²SCAN's, and its conduction-band bottom 0.25 eV above r²SCAN's, whose gap is 0.94 eV with the supercell's settings. Unless it is said below, a deep level stays put while those edges move, so its depth changes by that edge's shift.", "The level (+1/0) is shallow: no deeper state of its electron was found by a search that began in PBEsol, and a hydrogen-like model with a calculated band mass of 0.091 free-electron masses binds it by under 0.01 eV. No negative state was found to be stable in the gap (though the crossing (+1/−1) lies only 0.23 eV inside the conduction band).", "At a charge of +1, it has 4 Ga at 2.55 Å, where As had 4 Ga at 2.45 Å.", "At a charge of −1 it or the atoms near it can rearrange, but the best such structure that was found misses being stable by 0.47 eV where it comes nearest: it has 3 Ga at 2.47 to 2.51 Å, where As had 4 Ga at 2.45 Å (of which 1 Ga is now 4.02 Å away), and one Ga atom has moved 1.6 Å away from the defect's site.", "With the Fermi level less than 0.16 eV above the valence-band top its energy is below zero, so it would form until it had pushed the Fermi level back.", "The remaining notes are on the crystal's structure and ground state.", "The crystal lies 11 meV per atom above another structure of this formula, a measured one (COD 9008845) in space group F-43m.", "At its size, the gap in r²SCAN is typically 20 to 40% too narrow, by our tests, and can be under half the real one."]}, "run_times": {"this_property": ["Our DFT code, r²SCAN single point (4 atoms, 144 k-points): 5 s on 4 vCPUs (AMD EPYC).", "Our DFT code, HSE06 single point with band energies (4 atoms, 196 k-points, bands at 1 k-point): 20 s on 16 vCPUs (AMD EPYC).", "Our DFT code, r²SCAN single point with band energies (4 atoms, 320 k-points, bands at 4 k-points): 7 s on 4 vCPUs (AMD EPYC).", "Our DFT code, r²SCAN DFPT Γ-point phonons, permittivity and Born charges with their ground state (4 atoms, 320 k-points, 1,152-point k-mesh for the density and further k-points of its own for the field's response): 88 s on 4 vCPUs (AMD EPYC).", "pydefect, finite-size charge corrections, 11 runs: 2 to 3 s each on 4 vCPUs, summing to 23 s.", "Its runs, timed or not, include those on the perfect crystal, and any on an element, but not those behind its hull of competing phases."]}}